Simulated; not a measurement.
{"material": "amorphous Ta₆₉Ga₂₆Bi₅ oxide", "nominal_atomic_percent": {"Bi": 1.57, "Ga": 8.15, "O": 68.65, "Ta": 21.63}, "how_its_cells_were_made": "The learned potential PET-MAD-S 1.6 cooled 6 melts of about 102 atoms (starting temperature 3800 to 4500 K) at 84 to 99 K/ps, with its pressure corrected to DFT's, to 45% of their starting temperature, and then to 300 K in a few ps. VASP, in r²SCAN+rVV10 without spin, then relaxed each glass's atoms and volume at 0 K. Springs kept the hot anions from pairing. So fast a quench leaves more disorder than a real glass has, and the composition may really crystallise or unmix.", "cell": "Number 2 of 6. One cell's values scatter about the glass's.", "atoms_in_the_cell": {"Bi": 1, "Ga": 9, "O": 70, "Ta": 22}, "structure": {"method": "A learned potential's quench, last relaxed in r²SCAN+rVV10 by our DFT code.", "cubic_cell_side_angstrom": 11.235, "positions_angstrom": {"Bi": [[1.56, 8.2, 10.48]], "Ga": [[4.95, 9.38, 5.74], [7.47, 1.45, 1.33], [0.39, 3.05, 9.49], [3.37, 9.5, 2.8], [8.48, 10.26, 3.15], [5.39, 0.18, 3.17], [9.94, 6.51, 6.59], [2.12, 10.34, 5.45], [6.55, 2.51, 7.92]], "O": [[3.32, 0.59, 11.07], [9.04, 0.5, 4.05], [0.77, 6.93, 9.06], [0.9, 0.22, 11.0], [0.32, 7.08, 3.89], [4.59, 4.53, 8.3], [5.76, 1.66, 4.07], [0.94, 3.49, 7.63], [3.21, 3.14, 6.3], [10.08, 9.41, 2.64], [7.87, 8.78, 3.97], [4.61, 4.47, 10.85], [8.77, 5.87, 7.86], [0.27, 3.41, 0.14], [6.86, 5.8, 9.16], [2.52, 2.54, 1.47], [3.95, 8.3, 1.6], [3.35, 7.09, 10.18], [7.78, 3.37, 8.98], [5.84, 3.13, 6.33], [10.36, 8.1, 7.36], [3.35, 9.53, 6.45], [0.8, 10.07, 8.84], [7.47, 5.11, 3.72], [2.25, 4.64, 9.53], [2.1, 0.86, 4.89], [0.99, 3.54, 4.69], [2.18, 2.22, 9.66], [5.05, 2.0, 9.02], [7.05, 11.14, 2.33], [4.94, 9.78, 3.89], [6.11, 7.16, 2.68], [10.19, 3.84, 2.63], [3.67, 0.13, 2.41], [0.49, 1.36, 2.22], [6.05, 5.55, 6.36], [10.24, 9.43, 11.08], [6.64, 11.02, 9.26], [1.88, 0.88, 7.49], [0.27, 7.57, 1.17], [2.88, 5.79, 7.2], [5.97, 1.44, 0.31], [5.23, 7.33, 8.2], [9.07, 6.49, 2.05], [8.98, 0.87, 0.41], [7.59, 8.58, 7.81], [5.46, 9.93, 0.2], [9.09, 6.78, 10.51], [5.87, 6.93, 11.12], [4.96, 4.34, 4.34], [6.17, 10.54, 6.42], [0.29, 5.73, 6.23], [9.1, 10.58, 6.43], [1.43, 4.97, 2.51], [8.41, 4.42, 0.29], [5.94, 7.82, 5.61], [7.45, 2.95, 2.45], [7.78, 1.25, 7.24], [2.98, 5.68, 4.83], [2.03, 9.08, 4.0], [10.8, 1.69, 6.15], [8.28, 2.95, 5.23], [10.48, 4.56, 9.23], [10.71, 1.47, 9.31], [8.4, 6.78, 5.68], [0.4, 10.11, 5.93], [3.76, 10.65, 9.05], [1.63, 9.9, 1.73], [7.75, 8.72, 1.08], [9.32, 10.55, 8.9]], "Ta": [[1.52, 2.21, 6.06], [5.17, 0.19, 10.4], [5.79, 8.23, 1.13], [10.17, 0.07, 10.47], [1.31, 5.41, 8.05], [0.76, 3.27, 1.85], [8.6, 4.62, 2.16], [1.26, 5.41, 4.35], [7.5, 10.47, 7.68], [9.08, 1.32, 5.71], [4.28, 4.68, 6.13], [2.14, 0.28, 9.25], [9.39, 7.88, 0.67], [10.66, 9.85, 7.44], [0.49, 8.6, 2.76], [6.99, 6.78, 7.45], [6.53, 3.29, 4.41], [3.79, 3.41, 9.62], [8.66, 4.87, 9.62], [7.1, 7.16, 4.29], [2.07, 0.66, 1.37], [4.86, 6.19, 9.65]]}}, "density": {"method": "The volume that VASP's r²SCAN+rVV10 gave after the learned potential's quench.", "known_error": "It was 4% from the measured density (root mean square) in 45 oxide glasses and dense films.", "g_per_cm3": 6.95}, "thermal_conductivity": {"method": "Calculated by the harmonic theory of Allen and Feldman, in r²SCAN+rVV10 without spin, by our plane-wave PAW DFT code. That relaxed the cell's atoms again at its volume, to 0.003 eV/Å, and found its force constants by perturbation theory, at 500 eV and Γ. They were interpolated to 4×4×4 wavevectors, with the long-ranged forces of the Born charges. A mode's diffusivity sums its couplings to the others by the heat flux, and we gave that sum's delta function a Gaussian's standard deviation of 1 meV, which is four spacings of the lower half of the modes. The modes have Bose–Einstein statistics, and the structure is frozen at every temperature. Anharmonicity, the long free paths of sound waves, any electrons' heat and a film's interfaces are left out.", "known_error": "It usually reads low, and it failed its check on films. For about 55 bulk oxide glasses at room temperature, it gave a median 0.8 of the measured value, and 0.65 to 1.1 for eight in ten. About a quarter of those were measured as diffusivities, which we multiplied by our own heat capacities. For 19 oxide and nitride films the median was 0.8 too, but that range was 0.5 to 1.6, and it predicted the changes between one laboratory's films no better than assuming none. In–Zn and In–Ga–Zn oxides read 0.45 to 0.75, and no oxide of Hf or Zr could be checked. Other temperatures are nearly unchecked, and the cold values can be much lower still, as Si₃N₄'s was at 100 K.", "at_300_k_w_per_m_k": 0.666, "along_x_y_and_z_at_300_k_w_per_m_k": [0.704, 0.664, 0.632], "by_temperature_w_per_m_k": {"100 K": 0.362, "150 K": 0.479, "200 K": 0.561, "250 K": 0.621, "300 K": 0.666, "400 K": 0.727, "500 K": 0.762, "600 K": 0.785}}, "dielectric_response": {"method": "Perturbation theory in r²SCAN+rVV10 by our DFT code, on a shifted 2×2×2 mesh, with the ions' part from the harmonic modes at Γ. One soft mode can dominate that part in a cell.", "known_error": "These weren't themselves checked against measurements. In 356 oxide cells both constants were a median 2% above those of a method in VASP, whose static constant erred by about 25% against measured oxides. That one was 1.6 to 1.8 times too high for five of nine films with much La or Zr, and only 0.4 to 0.6 of the four highest measured constants, those of Nb₂O₅, SrTa₂O₆, LaLuO₃ and a bismuth borate.", "electronic_dielectric_constant": 4.01, "static_dielectric_constant": 16.1, "mean_born_charges_e": {"Bi": 4.3, "Ga": 3.3, "O": -2.34, "Ta": 5.89}}, "run_times": ["r²SCAN+rVV10 relaxation, perturbation theory with a field and Allen–Feldman sums in our DFT code (102 atoms): 774 s on 16 vCPUs (AMD EPYC)."]}